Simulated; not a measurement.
{"series": "Exchange of hydroxide, oxide or water for L, with a charge of 0, to give Zr(IV) with 2 × L, at a net charge of +2", "what_changes": "the ligand L", "about": "These values are gathered from the members' own records, and the series may have further members that aren't given here. A pair of members is compared in the methods that have both. The methods disagree on it if two put it in opposite orders, each by more than any stated margin, and it's otherwise too close to tell if one is within that margin. Signs are counted likewise. A percentage is null where the mean size is within the margin. Agreement between methods doesn't show that they're right.", "quantities": [{"quantity": "log₁₀ K of exchange, with 12 outer waters", "methods_and_checks": ["Single points in def2-TZVPD and SMD water, with any CCSD(T) in a local approximation (DLPNO) and near its basis limit, on B3LYP-D4's structures and vibrations of the lowest forms that a learned potential proposed, at 25 °C. Any CCSD(T) has ωB97M-V's outer waters. All methods share their arrangements, which scatter by about 6 kJ/mol a solute, so small differences between members may be chance. We found too few measured constants of this sort to check it. As a rough guide, this is the check of our binding constants. Against 553 binding constants that were measured, or follow from measured constants, ωB97M-V's values with 12 outer waters were 2.5 powers of ten off on average (50% of their mean size), with a mean error of +1.8."], "members": [{"member": "acetate, as C₂H₄O₂", "note": "[Zr(C₂H₃O₂)(OH)(H₂O)₅]²⁺ + C₂H₄O₂ ⇌ [Zr(C₂H₃O₂)₂(H₂O)₄]²⁺ + 2 H₂O.", "ωB97M-V": 1.6, "PBE0-D3(BJ)": 2.7, "r²SCAN-D4": 2.0, "CCSD(T)": 2.4}, {"member": "acetylacetonate, as C₅H₈O₂", "note": "[Zr(C₅H₇O₂)(OH)(H₂O)₄]²⁺ + C₅H₈O₂ ⇌ [Zr(C₅H₇O₂)₂(H₂O)₄]²⁺ + H₂O.", "ωB97M-V": 7.1, "PBE0-D3(BJ)": 6.7, "r²SCAN-D4": 8.8}, {"member": "fluoride, as HF", "note": "[ZrF(OH)(H₂O)₆]²⁺ + HF ⇌ [ZrF₂(H₂O)₆]²⁺ + H₂O.", "ωB97M-V": 8.6, "PBE0-D3(BJ)": 7.7, "r²SCAN-D4": 6.8, "CCSD(T)": 8.2}, {"member": "glycinate, as C₂H₅NO₂", "note": "[Zr(C₂H₅NO₂)(OH)₂(H₂O)₄]²⁺ + C₂H₅NO₂ ⇌ [Zr(C₂H₄NO₂)(C₂H₅NO₂)(OH)(H₂O)₃]²⁺ + 2 H₂O.", "ωB97M-V": 4.4, "PBE0-D3(BJ)": 6.6, "r²SCAN-D4": 3.7}, {"member": "phosphate, as H₃PO₄", "note": "[Zr(H₂PO₄)(OH)(H₂O)₆]²⁺ + H₃PO₄ ⇌ [Zr(H₂PO₄)₂(H₂O)₆]²⁺ + H₂O.", "ωB97M-V": 3.3, "PBE0-D3(BJ)": 2.1, "r²SCAN-D4": 0.6}, {"member": "silicate, as H₄SiO₄", "note": "[Zr(H₃SiO₄)(OH)(H₂O)₆]²⁺ + H₄SiO₄ ⇌ [Zr(H₃SiO₄)₂(H₂O)₆]²⁺ + H₂O.", "ωB97M-V": 2.8, "PBE0-D3(BJ)": 1.9, "r²SCAN-D4": 1.2}], "agreement": {"margin": 0.5, "all methods": {"on_each_member's_sign": {"agree": 6, "disagree": 0}, "on_each_pair's_order": {"agree": 10, "disagree": 3, "too_close_to_tell": 2}}, "PBE0-D3(BJ) against ωB97M-V": {"on_each_member's_sign": {"agree": 6, "disagree": 0}, "on_each_pair's_order": {"agree": 11, "disagree": 2, "too_close_to_tell": 2}, "mean_difference": -0.0167, "mean_absolute_difference_as_percent_of_the_mean_size": 24.1, "mean_absolute_difference_in_changes_between_members_as_percent_of_their_mean_size": 48.0}, "r²SCAN-D4 against ωB97M-V": {"on_each_member's_sign": {"agree": 6, "disagree": 0}, "on_each_pair's_order": {"agree": 11, "disagree": 3, "too_close_to_tell": 1}, "mean_difference": -0.783, "mean_absolute_difference_as_percent_of_the_mean_size": 32.0, "mean_absolute_difference_in_changes_between_members_as_percent_of_their_mean_size": 60.2}, "CCSD(T) against ωB97M-V": {"on_each_member's_sign": {"agree": 2, "disagree": 0}, "on_each_pair's_order": {"agree": 1, "disagree": 0}, "mean_difference": 0.2, "mean_absolute_difference_as_percent_of_the_mean_size": 11.8, "mean_absolute_difference_in_changes_between_members_as_percent_of_their_mean_size": 17.1}}}, {"quantity": "log₁₀ K of exchange, with no outer waters", "methods_and_checks": ["Single points in def2-TZVPD and SMD water, with any CCSD(T) in a local approximation (DLPNO) and near its basis limit, on B3LYP-D4's structures and vibrations of the lowest forms that a learned potential proposed, at 25 °C. Each species' form was chosen by ωB97M-V, allowing for outer waters, and so needn't be its lowest without them, or in another method. We found too few measured constants of this sort to check it. As a rough guide, this is the check of our binding constants. Against 553 binding constants that were measured, or follow from measured constants, ωB97M-V's values with no outer waters were 9.3 powers of ten off on average (185% of their mean size), with a mean error of +9.3."], "members": [{"member": "acetate, as C₂H₄O₂", "note": "[Zr(C₂H₃O₂)(OH)(H₂O)₅]²⁺ + C₂H₄O₂ ⇌ [Zr(C₂H₃O₂)₂(H₂O)₄]²⁺ + 2 H₂O.", "ωB97M-V": 2.0, "PBE0-D3(BJ)": 2.3, "r²SCAN-D4": 1.9, "LC-ωPBE-D3(BJ)": 2.8, "CCSD(T)": 2.8}, {"member": "acetylacetonate, as C₅H₈O₂", "note": "[Zr(C₅H₇O₂)(OH)(H₂O)₄]²⁺ + C₅H₈O₂ ⇌ [Zr(C₅H₇O₂)₂(H₂O)₄]²⁺ + H₂O.", "ωB97M-V": 5.6, "PBE0-D3(BJ)": 6.4, "r²SCAN-D4": 8.1, "LC-ωPBE-D3(BJ)": 3.9}, {"member": "fluoride, as HF", "note": "[ZrF(OH)(H₂O)₆]²⁺ + HF ⇌ [ZrF₂(H₂O)₆]²⁺ + H₂O.", "ωB97M-V": 9.5, "PBE0-D3(BJ)": 9.2, "r²SCAN-D4": 9.8, "LC-ωPBE-D3(BJ)": 10.0, "CCSD(T)": 9.1}, {"member": "glycinate, as C₂H₅NO₂", "note": "[Zr(C₂H₅NO₂)(OH)₂(H₂O)₄]²⁺ + C₂H₅NO₂ ⇌ [Zr(C₂H₄NO₂)(C₂H₅NO₂)(OH)(H₂O)₃]²⁺ + 2 H₂O.", "ωB97M-V": 4.7, "PBE0-D3(BJ)": 6.8, "r²SCAN-D4": 3.6, "LC-ωPBE-D3(BJ)": 6.5}, {"member": "phosphate, as H₃PO₄", "note": "[Zr(H₂PO₄)(OH)(H₂O)₆]²⁺ + H₃PO₄ ⇌ [Zr(H₂PO₄)₂(H₂O)₆]²⁺ + H₂O.", "ωB97M-V": 7.9, "PBE0-D3(BJ)": 9.0, "r²SCAN-D4": 8.0, "LC-ωPBE-D3(BJ)": 9.4}, {"member": "silicate, as H₄SiO₄", "note": "[Zr(H₃SiO₄)(OH)(H₂O)₆]²⁺ + H₄SiO₄ ⇌ [Zr(H₃SiO₄)₂(H₂O)₆]²⁺ + H₂O.", "ωB97M-V": 3.2, "PBE0-D3(BJ)": 3.6, "r²SCAN-D4": 3.0, "LC-ωPBE-D3(BJ)": 3.8}], "agreement": {"margin": 0.5, "all methods": {"on_each_member's_sign": {"agree": 6, "disagree": 0}, "on_each_pair's_order": {"agree": 11, "disagree": 1, "too_close_to_tell": 3}}, "PBE0-D3(BJ) against ωB97M-V": {"on_each_member's_sign": {"agree": 6, "disagree": 0}, "on_each_pair's_order": {"agree": 13, "disagree": 0, "too_close_to_tell": 2}, "mean_difference": 0.733, "mean_absolute_difference_as_percent_of_the_mean_size": 15.2, "mean_absolute_difference_in_changes_between_members_as_percent_of_their_mean_size": 28.2}, "r²SCAN-D4 against ωB97M-V": {"on_each_member's_sign": {"agree": 6, "disagree": 0}, "on_each_pair's_order": {"agree": 14, "disagree": 0, "too_close_to_tell": 1}, "mean_difference": 0.25, "mean_absolute_difference_as_percent_of_the_mean_size": 13.1, "mean_absolute_difference_in_changes_between_members_as_percent_of_their_mean_size": 37.5}, "LC-ωPBE-D3(BJ) against ωB97M-V": {"on_each_member's_sign": {"agree": 6, "disagree": 0}, "on_each_pair's_order": {"agree": 13, "disagree": 1, "too_close_to_tell": 1}, "mean_difference": 0.583, "mean_absolute_difference_as_percent_of_the_mean_size": 21.0, "mean_absolute_difference_in_changes_between_members_as_percent_of_their_mean_size": 39.4}, "CCSD(T) against ωB97M-V": {"on_each_member's_sign": {"agree": 2, "disagree": 0}, "on_each_pair's_order": {"agree": 1, "disagree": 0}, "mean_difference": 0.2, "mean_absolute_difference_as_percent_of_the_mean_size": 10.4, "mean_absolute_difference_in_changes_between_members_as_percent_of_their_mean_size": 16.0}}}, {"quantity": "the product's shortest bond from the centre to that ligand, in Å", "methods_and_checks": ["B3LYP-D4 in C-PCM water, with no outer waters. Each species' form was chosen by ωB97M-V, allowing for outer waters, and so needn't be its lowest without them, or in another method."], "members": [{"member": "acetate, as C₂H₄O₂", "note": "In [Zr(C₂H₃O₂)₂(H₂O)₄]²⁺.", "B3LYP-D4": 2.212}, {"member": "acetylacetonate, as C₅H₈O₂", "note": "In [Zr(C₅H₇O₂)₂(H₂O)₄]²⁺.", "B3LYP-D4": 2.122}, {"member": "fluoride, as HF", "note": "In [ZrF₂(H₂O)₆]²⁺.", "B3LYP-D4": 1.966}, {"member": "glycinate, as C₂H₅NO₂", "note": "In [Zr(C₂H₄NO₂)(C₂H₅NO₂)(OH)(H₂O)₃]²⁺.", "B3LYP-D4": 2.12}, {"member": "phosphate, as H₃PO₄", "note": "In [Zr(H₂PO₄)₂(H₂O)₆]²⁺.", "B3LYP-D4": 2.054}, {"member": "silicate, as H₄SiO₄", "note": "In [Zr(H₃SiO₄)₂(H₂O)₆]²⁺.", "B3LYP-D4": 1.998}]}]}